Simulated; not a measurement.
{"property": "core-level binding energies and their shifts (XPS)", "surface": "hydroxylated wurtzite ZnO(0001), with 5.6 bridging OH per nm²", "species": "What this step leaves on the surface.", "step": "Surface group's replacement, on hydroxylated wurtzite ZnO(0001), with 5.6 bridging OH per nm²: NH₃ replaces a surface OH with NH₂, releasing H₂O", "equation": "OH* + NH₃ → NH₂* + H₂O", "notation": "A star marks what is bound to the surface.", "molecules": ["NH₃, ammonia", "H₂O, water"], "series": ["Core levels after a step on several surfaces: NH₃ replaces a surface OH with NH₂, releasing H₂O, changing the surface", "Core levels after a step on hydroxylated wurtzite ZnO(0001), with 5.6 bridging OH per nm²: HY replaces a surface OH with Y, releasing H₂O, changing the molecule HY"], "slab": "The slab was cut from the bulk crystal, with 4 bilayers, of which the lowest 2 are held. It has one OH for every two top Zn, at places that were sought with the learned potential PET-MAD and ranked in r²SCAN+rVV10. Its back has H on half of the O, which fills its bands. Here its cell has 53 O, 48 Zn, 13 H and N in all, on 1.08 nm², which makes 0.92 of the added species per nm². The slab is undoped, so the field of the crystal's spontaneous polarisation isn't screened by carriers.", "definition": "A binding energy is the energy that takes one electron out of that atom's core shell, with the other electrons relaxed and the nuclei held, as in the main line of an X-ray photoelectron spectrum (XPS). It counts from the clean face's vacuum level, with the substrate's own lines held where they are on the clean face, as spectra are aligned in practice. A measured spectrum counts from the sample's Fermi level, and so lies several eV lower, so it's the distances between the lines here, the substrate's included, that compare with one. A shift is this line less the other, so that a positive one is a higher binding energy. Its initial-state part is the change in the depth of the shell's Kohn–Sham level without a hole, and its final-state part is the rest, which is negative where the hole is better screened. Satellites, multiplets and vibrations are left out.", "method": "Plane-wave PAW DFT in VASP 6.6.1, in r²SCAN, HSE06 and PBEsol, all on that one structure, with a cutoff of 450 eV, real-space projectors, Gaussian smearing of 0.05 eV, the Γ point, and the Coulomb kernel cut off across the vacuum. The PAW files are O, Zn, H and N_GW. Each energy is the difference of two self-consistent total energies, with and without the hole (ΔSCF). The hole is spherical and has no spin, and the rest of the core is frozen. The runs have no spin. The electron leaves the slab. Our own classical correction turns the thin slab, with a hole in every cell, into a thick solid with one hole. It treats the hole as a charge in a layered dielectric (after Komsa and Pasquarello, Phys. Rev. Lett. 110, 095505, 2013), whose permittivity is the slab's own answer to a field in r²SCAN. With a hole the bands' fillings are held, with few or no empty bands, so VASP's warnings of too few bands and of their order are expected. The energy is minimised until a step gains under 3 meV, or for at most 16 steps (twice, if those still gain over 30), in PBEsol from the ground state's orbitals, and then in each other functional from the last one's. That aims at the state which grows out of the ground state, though where the hole pulls an empty level down, electrons can drift into it. Charges are Bader's, from critic2, and count the hole's own. They're only a rough guide to a shift, since a hole makes its atom's basin swell, and the border between two atoms of one element moves easily. So a species' gain of Bader electrons overstates what the hole draws from the slab, most of all where its atom is bonded to the surface. A bond here is a distance within about 0.4 Å of the sum of two covalent radii.", "scale": "The calculation gives only differences, so each functional is made to match one measured line of each element, which no shift depends on: N 1s at 405.52 eV in NH3 gas (as given by Jana and Herbert, 2023); Zn 2p3/2 at 1021.8 eV from the Fermi level in zinc (as given by the X-Ray Data Booklet), with HSE06 made to match r²SCAN on ZnMe2 gas instead; O 1s at 539.9 eV in H2O gas (as given by Ozaki et al., 2016). ", "known_errors": "Our lab check was on OH, water and small molecules on oxides, half of them on TiO₂. r²SCAN missed 14 measured shifts between two lines of one element in one sample by 0.30 eV on average, or 11% of their mean size (HSE06 by 0.31 eV and PBEsol by 0.29 eV), and by 1.1 at most, and had the right sign in 14 of the 14 of 0.2 eV or more. It missed 4 distances between lines of unlike elements by 0.34 eV on average, or 0.16% (HSE06 by 0.26 eV and PBEsol by 0.53 eV), and by 0.5 at most. That met our own marks. The scale of Zn is set in a metallic crystal, and carries over to other materials less well. On such scales r²SCAN's binding energies of gases were off from measurements by -0.1 to +0.1 eV for Sn, -1.2 to -0.3 eV for Ti, -1.1 to -0.3 eV for Cr, +0.3 to +0.4 eV for Fe and +0.2 to +0.9 eV for Co (at most 0.3%), and no other element was tested. A distance between such a line and another element's has that error too, and shifts between like compounds should be surer. On the molecules by which we chose the PAW files, r²SCAN's shifts differed on average from those of all-electron PySCF, whose whole core relaxes, by 0.04 eV for N (1%; 8 molecules; 0.02 eV in the final-state part alone), 0.14 eV for Zn (6%; 3 molecules; 0.29 eV in the final-state part alone) and 0.03 eV for O (2%; 8 molecules; 0.05 eV in the final-state part alone). In tests on a few insulators and semiconductors, a line moved by 0.03 eV on average and 0.16 at most with the holes twice as far apart, at the same coverage (21 holes, in PBEsol); by 0.03 eV on average and 0.10 at most with a thicker slab (9 holes, in PBEsol); by 0.01 eV on average and 0.08 at most with a finer k-mesh (15 holes, in PBEsol); by 0.03 eV on average and 0.13 at most with a cutoff of 600 eV and exact projectors (9 holes, in r²SCAN). Between our thin slabs of one compound, the distance of the substrate's own lines from each other varies by up to about 0.4 eV (0.7 in SrTiO₃). No shift of a surface species from a free molecule was checked against measurements, and such a one also has the error of the face's vacuum level. The lines are for this coverage, and include the field of the species in the other cells. In three PBEsol tests outside metals, a quarter of the coverage moved a line by 0.14 to 0.37 eV, or 14 to 27% of the species' change to the vacuum level. A line also depends on its structure: bonds 0.02 Å shorter moved one molecule's Hf 4f by 0.22 eV.", "substrate": {"about": "Its own lines are of a hole on one atom near the clean slab's middle, which is only 5 Å under its outermost atoms, moved by their initial-state shifts to the mean of that element's atoms there.", "doubt": "This polar slab has a field of its own, which tilted the inner levels by about 0.14 eV a bilayer in a PBEsol test of one ending. That lowers the top's lines against the substrate's own by roughly 0.2 eV, which isn't taken out, and can be most of a shift.", "binding_energy_eV": {"Zn 2p3/2": {"r²SCAN": 1024.07, "HSE06": 1024.06, "PBEsol": 1024.09}, "O 1s": {"r²SCAN": 533.28, "HSE06": 533.11, "PBEsol": 533.52}}, "standard_deviation_of_those_atoms'_levels_in_r²SCAN_eV": {"Zn": 0.13, "O": 0.07}, "electronic_permittivity_in_the_slab's_middle_in_r²SCAN": 4.6, "change_of_the_vacuum_level_from_the_clean_face's_in_r²SCAN_eV": 0.18}, "lines": [{"line": "N 1s", "atom": "N1", "which_is": "N in NH2, bonded to 2 H, and to 2 Zn of the surface", "atoms_like_it_with_itself": 1, "bond_lengths_ang": {"H": [1.02, 1.02], "surface Zn": [2.03, 2.08]}, "height_over_the_clean_face's_outermost_heavy_atom_ang": 0.3, "binding_energy_eV": {"r²SCAN": 401.26, "HSE06": 401.28, "PBEsol": 401.35}, "shifts": [{"from": "free NH3's N bonded to 3 H", "eV": {"r²SCAN": -4.26, "HSE06": -4.24, "PBEsol": -4.17}, "initial-state_part_in_r²SCAN_eV": -1.19, "final-state_part_in_r²SCAN_eV": -3.07}], "in_r²SCAN": {"bader_charge_without_and_with_the_hole_e": [-1.33, -1.25], "species'_gain_of_bader_electrons_with_the_hole": 0.37, "correction_for_the_hole's_images_already_included_eV": 2.95}}, {"line": "Zn 2p3/2", "atom": "Zn2", "which_is": "surface Zn bonded to 3 O, and to N of the species", "atoms_like_it_with_itself": 2, "bond_lengths_ang": {"O": [1.97, 1.99, 1.99], "species N": [2.03]}, "height_over_the_clean_face's_outermost_heavy_atom_ang": -1.2, "binding_energy_eV": {"r²SCAN": 1024.19, "HSE06": 1024.24, "PBEsol": 1024.19}, "shifts": [{"from": "the substrate's own line", "eV": {"r²SCAN": 0.12, "HSE06": 0.18, "PBEsol": 0.1}, "initial-state_part_in_r²SCAN_eV": 0.09, "final-state_part_in_r²SCAN_eV": 0.03}], "in_r²SCAN": {"bader_charge_without_and_with_the_hole_e": [1.23, 1.81], "correction_for_the_hole's_images_already_included_eV": 2.77}}, {"line": "Zn 2p3/2", "atom": "Zn3", "which_is": "surface Zn bonded to 4 O", "atoms_like_it_with_itself": 1, "bond_lengths_ang": {"O": [1.95, 1.96, 1.99, 2.15]}, "height_over_the_clean_face's_outermost_heavy_atom_ang": -1.4, "binding_energy_eV": {"r²SCAN": 1024.77, "HSE06": 1024.84, "PBEsol": 1024.7}, "shifts": [{"from": "the substrate's own line", "eV": {"r²SCAN": 0.7, "HSE06": 0.78, "PBEsol": 0.61}, "initial-state_part_in_r²SCAN_eV": 0.51, "final-state_part_in_r²SCAN_eV": 0.19}], "in_r²SCAN": {"bader_charge_without_and_with_the_hole_e": [1.28, 1.85], "correction_for_the_hole's_images_already_included_eV": 2.74}}], "agreement_of_the_functionals": {"shifts_whose_sign_they_agree_on": 3, "shifts_whose_sign_they_disagree_on": 0, "their_mean_span": "0.12 eV, or 7% of the shifts' mean size"}, "clean_face's_top_atoms'_binding_energies_in_r²SCAN_eV": ["Zn bonded to 5 O, 1.1 Å deep: 1024.53", "Zn bonded to 4 O, 1.4 Å deep: 1024.38"], "structure": {"about": "In Å, with z along the outward normal. The atoms with lines are numbered, and the rest of the species and the slab's nearest atoms follow.", "cell_ang": [[11.174, 0.0, 0.0], [-5.587, 9.677, 0.0], [0.0, 0.0, 22.0]], "atoms": ["N1 0.00 0.00 0.00", "Zn2 -1.33 -0.37 -1.49", "Zn3 1.30 -2.23 -1.62", "H -0.31 0.68 0.69", "H 0.33 -0.80 0.53", "O -0.51 -2.00 -2.30", "O 2.38 -3.81 -2.07", "O -3.23 -0.49 -1.98", "O 2.32 -0.56 -1.97", "O -0.52 1.22 -2.35", "Zn 1.19 1.07 -1.33", "O 0.31 -3.60 -0.29", "O 0.10 3.01 -0.18", "H -0.13 3.37 0.69", "H 0.23 -3.57 0.66", "Zn -1.33 -3.64 -1.64", "Zn 2.34 -3.76 -4.07", "O 1.42 -2.12 -4.71", "Zn 2.32 -0.49 -4.00", "Zn 1.20 -5.36 -1.41", "Zn -3.25 -0.49 -3.98", "Zn -0.51 -2.06 -4.25", "Zn -1.34 2.83 -1.64", "Zn -0.50 1.15 -4.26", "Zn 4.29 -3.67 -1.67", "O -1.46 -0.46 -4.83", "Zn -4.38 1.12 -1.39", "Zn 4.24 -0.45 -1.64", "Zn -4.37 -2.08 -1.38"]}, "run_times": ["the ground state of a slab in VASP, in PBEsol and then r²SCAN and then HSE06, with its answer to a field (115 atoms): 1,347 s on 16 vCPUs (Intel Xeon).", "a core hole of a slab in VASP, in PBEsol and then r²SCAN and then HSE06, 3 runs (115 atoms): 950 to 1,268 s each on 16 vCPUs (AMD EPYC, Intel Xeon)."]}